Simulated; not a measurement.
{"formula": "Bi7O6F9", "space_group": "Aem2", "property": "electric field gradients and quadrupole couplings", "method": {"name": "r²SCAN", "program": "dft", "known_error": "In our tests on 74 crystals, 83 quadrupole couplings of various elements lay typically 10% from the measured ones, and within 25% four times in five, though small ones can be far off."}, "notes": ["The gradients are for atoms at rest. Vzz is the tensor's principal value of largest size. A coupling is the size of eQVzz/h, for the isotope's tabulated quadrupole moment Q (Stone, IAEA, INDC(NDS)-0833, 2021, and for Bi arXiv:2503.19488). A site's number counts its element's sites in the structure's order. The gradients are calculated with harder PAW data than usual, which can change the gradients at elements other than Bi by about a tenth.", "Spin–orbit coupling is left out, which can move the gradients at and beside Bi. In our tests it moved some heavy elements' by next to nothing, and Bi's in Bi₂Se₃ by over half.", "The remaining notes are on the crystal's structure and ground state.", "With spin–orbit coupling a gap in r²SCAN is usually too narrow, so it needn't be nearer the real one than the gap without."], "caution": "Some of these results are doubtful; see the notes after them.", "values": {"sites": {"Bi1": {"Vzz_1e21_V_per_m2": 10.8, "asymmetry": 0.71, "Vzz_axis": "towards a neighbouring F", "isotope": "209Bi", "quadrupole_coupling_size_MHz": 110, "highest_NQR_line_MHz": 17.6}, "Bi2": {"Vzz_1e21_V_per_m2": -56.7, "asymmetry": 0.99, "isotope": "209Bi", "quadrupole_coupling_size_MHz": 579, "highest_NQR_line_MHz": 88.2}, "Bi3": {"Vzz_1e21_V_per_m2": -55.3, "asymmetry": 0.74, "Vzz_axis": "at 32° to its shortest bond (to O)", "isotope": "209Bi", "quadrupole_coupling_size_MHz": 565, "highest_NQR_line_MHz": 89.8}, "Bi4": {"Vzz_1e21_V_per_m2": -26.7, "asymmetry": 0.59, "Vzz_axis": "at 14° to its shortest bond (to O)", "isotope": "209Bi", "quadrupole_coupling_size_MHz": 272, "highest_NQR_line_MHz": 44.1}, "O1": {"Vzz_1e21_V_per_m2": -2.25, "asymmetry": 0.9, "isotope": "17O", "quadrupole_coupling_size_MHz": 1.39, "highest_NQR_line_MHz": 0.375}, "O2": {"Vzz_1e21_V_per_m2": 3.74, "asymmetry": 0.9, "isotope": "17O", "quadrupole_coupling_size_MHz": 2.32, "highest_NQR_line_MHz": 0.623}, "O3": {"Vzz_1e21_V_per_m2": -5.2, "asymmetry": 0.75, "isotope": "17O", "quadrupole_coupling_size_MHz": 3.22, "highest_NQR_line_MHz": 0.887}, "O4": {"Vzz_1e21_V_per_m2": -4.86, "asymmetry": 0.98, "isotope": "17O", "quadrupole_coupling_size_MHz": 3.01, "highest_NQR_line_MHz": 0.799}, "F1": {"Vzz_1e21_V_per_m2": 7.84, "asymmetry": 0.61}, "F2": {"Vzz_1e21_V_per_m2": 2.54, "asymmetry": 0.59}, "F3": {"Vzz_1e21_V_per_m2": 4.94, "asymmetry": 0.64}, "F4": {"Vzz_1e21_V_per_m2": 7.78, "asymmetry": 0.12}, "F5": {"Vzz_1e21_V_per_m2": 5.04, "asymmetry": 0.64}}}, "structure": {"cell": {"a": 5.861, "b": 41.15, "c": 5.728}, "sites": [["Bi", "4c", 0.2446, 0.25, 0], ["Bi", "8d", 0.1901, 0.1034, 0.0265], ["Bi", "8d", 0.2081, 0.1739, 0.5797], ["Bi", "8d", 0.2491, 0.029, 0.5906], ["O", "4a", 0, 0, 0.3299], ["O", "4b", 0.5, 0, 0.3025], ["O", "8d", 0.0031, 0.0764, 0.2787], ["O", "8d", 0.0159, 0.1484, 0.3124], ["F", "4c", 0.379, 0.25, 0.636], ["F", "8d", 0.0282, 0.2183, 0.2916], ["F", "8d", 0.3675, 0.1962, 0.9653], ["F", "8d", 0.3855, 0.1285, 0.6159], ["F", "8d", 0.4064, 0.0593, 0.9657]], "relaxed_in": "r²SCAN", "starting_structure": "a calculated one from the Materials Project"}, "ground_state": {"method": "r²SCAN", "program": "dft", "energy_above_hull_meV_per_atom": 50, "magnetic_order": "none"}, "notes_on_the_results": {"notes": ["By Löwdin's projections, Bi2's p orbital along the axis of Vzz holds 0.61 electrons, and the two across it 0.48 each on average; Bi3's p orbital along the axis of Vzz holds 0.60 electrons, and the two across it 0.45 each on average; Bi4's p orbital along the axis of Vzz holds 0.55 electrons, and the two across it 0.49 each on average. These counts move charge from anions to cations, so they compare only between sites with like neighbours, and to about 0.03 electron. In our tests an imbalance of under 0.2 electron followed the gradient poorly.", "Where the asymmetry is near 1, Vzz's sign and axis say little.", "The remaining notes are on the crystal's structure and ground state.", "The crystal's relaxation moved far from the starting structure.", "Another structure of this formula, one from the Materials Project in space group Aea2, lies 20 meV per atom below the crystal.", "The ground state's band edges weren't searched for again with spin–orbit coupling, so its gap with that may be too wide.", "Without spin–orbit coupling, a wide gap in r²SCAN of an oxide of Bi is typically within about 10% of the measured edge of absorption."]}, "run_times": {"this_property": ["r²SCAN single point with electric field gradients (44 atoms, 80 k-points, 800 eV cutoff): 4.0 min on 16 vCPUs (Intel Xeon).", "r²SCAN single point (44 atoms, 80 k-points): 92 s on 16 vCPUs (Intel Xeon).", "Together these used 88 vCPU-minutes."]}}